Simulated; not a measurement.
{"formula": "BaAl2Si2O8", "space_group": "P-3", "property": "Seebeck coefficient against doping and temperature", "of": {"carriers": "holes"}, "method": {"name": "Boltzmann equation at a constant relaxation time, on r²SCAN's bands with spin–orbit coupling", "program": "The DFT code and BoltzTraP2 26.3.1"}, "notes": ["BoltzTraP2 interpolated the bands from 125 k-points that symmetry leaves distinct, and misses further points near the edges by about 1 meV.", "Each mass is that of one parabolic band with as many holes and the same conductivity or Seebeck coefficient.", "The values without an axis are for grains of all orientations side by side.", "While one sign of carrier conducts, the coefficient depends on how the relaxation time changes with energy, and not on its length. The second set of values has scattering in proportion to the density of states, which in doped crystals missed measurements by more, nearly always falling short, and sometimes had the wrong sign.", "Doping only moves the Fermi level in the static crystal's bands, which is crude at 10²¹ per cm³. Phonon drag and polarons are left out, and whether the crystal can be so doped or so heated isn't calculated.", "The remaining notes are on the crystal's structure and ground state.", "The gap in r²SCAN is typically 20 to 30% too narrow, by our tests."], "caution": "Some of these results are doubtful; see the notes after them.", "values": {"net_doping_per_cm3": [1e+18, 1e+19, 1e+20, 1e+21], "seebeck_coefficient_microvolt_per_K": {"300 K": [802, 604, 406, 211], "600 K": [869, 671, 473, 275], "900 K": [908, 710, 512, 314]}, "seebeck_coefficient_with_scattering_by_density_of_states_microvolt_per_K": {"300 K": [736, 537, 341, 158], "600 K": [842, 644, 446, 252], "900 K": [902, 704, 506, 310]}, "seebeck_coefficient_by_axis_microvolt_per_K": {"a": {"300 K": [814, 616, 418, 224], "600 K": [885, 688, 489, 292], "900 K": [938, 739, 541, 344]}, "c": {"300 K": [798, 600, 402, 207], "600 K": [864, 665, 467, 269], "900 K": [897, 698, 500, 302]}}, "conductivity_over_relaxation_time_1e18_per_ohm_m_s": {"300 K": [0.0032, 0.032, 0.32, 2.9], "600 K": [0.002, 0.02, 0.2, 1.9], "900 K": [0.0015, 0.015, 0.15, 1.5]}, "conductivity_over_relaxation_time_by_axis_1e18_per_ohm_m_s": {"a": {"300 K": [0.0011, 0.011, 0.11, 1.0], "600 K": [0.00074, 0.0074, 0.074, 0.72], "900 K": [0.00064, 0.0064, 0.064, 0.63]}, "c": {"300 K": [0.0074, 0.074, 0.73, 6.6], "600 K": [0.0044, 0.044, 0.44, 4.2], "900 K": [0.0033, 0.033, 0.33, 3.2]}}, "fermi_level_below_the_valence_band_top_eV": {"300 K": [-0.18, -0.12, -0.06, 0.0], "600 K": [-0.43, -0.31, -0.19, -0.07], "900 K": [-0.68, -0.51, -0.33, -0.14]}, "conductivity_mass_in_electron_masses": {"300 K": [8.8, 8.8, 8.9, 9.8], "600 K": [14, 14, 14, 15], "900 K": [19, 19, 19, 19]}, "seebeck_mass_in_electron_masses": {"300 K": [11, 11, 11, 11], "600 K": [9.2, 9.2, 9.2, 9.0], "900 K": [8.3, 8.3, 8.3, 8.2]}, "highest_power_factor_over_relaxation_time_1e10_W_per_m_K2_s": {"300 K": 13, "600 K": 14, "900 K": 15}, "doping_at_that_power_factor_per_cm3": {"300 K": 1e+21, "600 K": 1e+21, "900 K": 1e+21}, "seebeck_coefficient_at_that_power_factor_microvolt_per_K": {"300 K": 211, "600 K": 275, "900 K": 314}, "gap_of_these_bands_eV": 5.58}, "structure": {"cell": {"a": 5.297, "c": 7.826}, "sites": [["Ba", "1a", 0, 0, 0], ["Al", "2d", "1/3", "2/3", 0.2953], ["Si", "2d", "1/3", "2/3", 0.7157], ["O", "2d", "1/3", "2/3", 0.5129], ["O", "6g", 0.0112, 0.4381, 0.7923]], "relaxed_in": "r²SCAN", "starting_structure": "a calculated one from the Materials Project"}, "ground_state": {"method": "r²SCAN", "program": "dft", "energy_above_hull_meV_per_atom": 0, "magnetic_order": "none"}, "notes_on_the_results": {"notes": ["The holes are so heavy that they may hop rather than move in bands, which the calculation assumes.", "The bands have a gap of 5.58 eV, against a gap of 5.58 eV without spin–orbit coupling.", "Within 0.3 eV of their top, the valence bands have maxima at A (one valley), at A (one valley, 0.02 eV lower), at a point near k = (0.33, 0.33, 0.44) (2 valleys, 0.08 eV lower), at a point near k = (0.38, −0.25, 0.35) (6 valleys, 0.16 eV lower) and further off at other points. Here k is in the reciprocal axes of the conventional cell. Valleys with a barrier of under 15 meV between them count as one.", "The highest power factor is sought among the dopings of 10¹⁷ to 10²¹ per cm³ that give the coefficient the carriers' own sign, and leave the Fermi level within 0.5 eV of the gap. At 300, 600 and 900 K it is still rising at one of those limits."], "on_the_method": {"known_error": "In our only tests with gaps over 1 eV in r²SCAN, on three oxides and TiCoSb, whose gaps reach 2.2 eV, it fell short of all 14 measured coefficients, typically by a third."}}, "run_times": {"this_property": ["r²SCAN+SOC single point with band energies, 3 runs (13 atoms, 48 k-points): from 10 s (bands at 28 k-points) to 17 s (bands at 95 k-points) on 16 vCPUs (AMD EPYC), summing to 41 s.", "BoltzTraP2, band interpolation and Boltzmann transport (13 atoms, 9 bands, 125 irreducible k-points): 6 s on 4 vCPUs (AMD EPYC).", "BoltzTraP2, band interpolation and search for valleys (13 atoms, 9 bands, 125 irreducible k-points): 5 s on 4 vCPUs (AMD EPYC).", "Together these used 12 vCPU-minutes."]}}